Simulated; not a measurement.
{"formula": "ZrSnSb", "space_group": "Fddd", "property": "Mössbauer parameters", "of": {"nucleus": "121Sb"}, "method": {"name": "r²SCAN", "program": "dft", "known_error": "In our tests its isomer shifts missed 16 measured ones by 0.5 mm/s on average, and its quadrupole couplings missed 83 measured ones of various elements, three of them Sb's, by 10% in the median."}, "notes": ["The parameters are for atoms at rest. Velocities are for the γ ray of 37.13 keV. The coupling is eQVzz, for the ground level's tabulated quadrupole moment Q of −543 mb (Stone, IAEA, INDC(NDS)-0833, 2021).", "The isomer shift is against InSb, from the density at the nucleus by a straight line that is fitted to the measured shifts of 16 sites. In our tests that line put InSb itself at +0.47 mm/s, and not at zero. How well it ranks similar crystals hasn't been tested.", "Spin–orbit coupling is left out, which can move the gradients at and beside Sn and Sb. In our tests it moved some heavy elements' by next to nothing, and Bi's in Bi₂Se₃ by over half."], "caution": "The crystal's structure or ground state is in some doubt; see the notes after the results.", "structure": {"origin_choice": 2, "cell": {"a": 5.65, "b": 10.434, "c": 20.175}, "sites": [["Zr", "16g", 0.125, 0.125, 0.2503], ["Sn", "16f", 0.125, 0.2947, 0.125], ["Sb", "16g", 0.125, 0.125, 0.5516]], "relaxed_in": "r²SCAN", "starting_structure": "a calculated one from the Alexandria database"}, "values": {"sites": {"Sb": {"isomer_shift_mm_per_s": -0.33, "quadrupole_coupling_mm_per_s": 9.63, "Vzz_1e21_V_per_m2": -22.0, "asymmetry": 0.8, "Vzz_axis": "at 90° to its shortest bond (to Sb)"}}}, "ground_state": {"method": "r²SCAN", "program": "dft", "energy_above_hull_meV_per_atom": 120, "magnetic_order": "none"}, "notes_on_the_results": {"notes": ["By Löwdin's projections, Sb's valence shell holds 1.65 s and 3.41 p electrons, of which the p orbital along the axis of Vzz holds 1.25 electrons, and the two across it 1.08 each on average. These counts move charge from anions to cations, so they compare only between sites with like neighbours, and to about 0.03 electron. In our tests an imbalance of under 0.2 electron followed the gradient poorly. In a few test crystals an s electron was worth about −19 mm/s of shift, and a p electron +1.", "The remaining notes are on the crystal's structure and ground state.", "Another structure of this formula, one built by analogy with a form of ZrGeSb, in space group P4/nmm, lies 118 meV per atom below the crystal."]}, "run_times": {"this_property": ["r²SCAN single point with electric field gradients, 2 runs (12 atoms): 20 s (320 k-points) and 21 s (675 k-points) on 16 vCPUs (Intel Xeon).", "r²SCAN single point (12 atoms, 320 k-points): 27 s on 16 vCPUs (Intel Xeon).", "Together these used 18 vCPU-minutes."]}}